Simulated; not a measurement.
{"formula": "Mg3HfTi2N6", "space_group": "C2/m", "property": "refractive index and optical absorption", "method": {"name": "r²SCAN by independent particles, moved to HSE06's gap, without excitons, local fields, phonons or spin–orbit coupling", "program": "dft", "known_error": "In our tests on 54 crystals with direct gaps over 1.2 eV, it missed the refractive index measured below the gap by 3% on average, while Abbe numbers were about a quarter too high, and absorption near the edge was often only half the measured."}, "notes": ["The onsets share the error of HSE06's gap. In our tests on 150 semiconductors to which it gave 1 to 4 eV, HSE06 missed the measured gap by 0.3 eV on average, and was up to about 1 eV too narrow in ionic ones.", "Coordinates of k are in the reciprocal axes of the conventional cell."], "structure": {"cell": {"a": 5.317, "b": 9.214, "c": 5.332, "beta": 109.37}, "sites": [["Mg", "2a", 0, 0, 0], ["Mg", "4g", 0, 0.3308, 0], ["Hf", "2d", 0, 0.5, 0.5], ["Ti", "4h", 0, 0.1667, 0.5], ["N", "4i", 0.2351, 0, 0.7334], ["N", "8j", 0.2484, 0.3287, 0.7314]], "relaxed_in": "r²SCAN", "starting_structure": "a calculated one from the Alexandria database"}, "values": {"refractive_index_at_long_wavelengths": 2.87, "electronic_permittivity": 8.22, "refractive_index_at_589_nm": 3.19, "refractive_index_at_589_nm_by_polarisation": {"perpendicular to the ab plane": 2.87, "along b": 3.34, "along a": 3.34}, "birefringence_at_long_wavelengths": 0.338, "birefringence_at_589_nm": 0.472, "abbe_number": null, "onset_of_direct_absorption_at_1_per_μm_eV": 2.75, "onset_above_band_gap_eV": 1.24, "onset_of_direct_absorption_at_10_per_μm_eV": 2.98, "direct_absorption_at_589_nm_per_μm": 0, "efficiency_of_an_ideal_solar_cell_0.5_μm_thick_by_direct_absorption_percent": 4.5}, "ground_state": {"method": "r²SCAN", "program": "dft", "energy_above_hull_meV_per_atom": 21, "magnetic_order": "none"}, "notes_on_the_results": {"notes": ["Every transition is moved up by 0.75 eV, which makes the least direct gap 2.41 eV, as in HSE06. The band gap in HSE06 is 1.51 eV, and without phonons nothing is absorbed between the two.", "The transition across r²SCAN's least direct gap, at the zone-boundary point k = (0.5, 0.5, −0.5), is weak: its Kane energy 2|p|²/m is 0.04 eV, as a mean over polarisations. The first transition at that point whose mean Kane energy is 1 eV or more lies 0.60 eV higher.", "Direct absorption that is under 1 per μm, but can still matter in a thick piece, begins at the least direct gap of 2.41 eV.", "The polarisations' onsets lie close together: their spread, from where one reaches 1 per μm to where all do, is 0.04 eV.", "Up to 9 eV, the mean ε₂, smoothed, has peaks of 16 at 3.6 eV and 9.4 at 7.2 eV.", "The mean index rises by 0.3854 from 656 to 486 nm, for an Abbe number of 5.7, which doesn't count, since the crystal absorbs at or near those wavelengths.", "Sunlight (AM1.5G) offers 28.7 mA/cm² above the band gap of 1.51 eV, of which a film 500 nm thick on a mirror, with no reflection at its front, absorbs 4.2 by direct transitions. With only the radiative loss of a perfect absorber with that gap, a film's efficiency would be 4.5%. With so indirect a gap a real film also absorbs with a phonon's help, as silicon does, and could be far more efficient.", "The remaining notes are on the crystal's structure and ground state.", "At its size, the gap in r²SCAN is typically 20 to 40% too narrow, by our tests, and can be under half the real one."]}, "run_times": {"this_property": ["HSE06 single point with band energies (12 atoms, 5×5×5 k-mesh, bands at 4 k-points): 25 s on 16 vCPUs (AMD EPYC).", "r²SCAN single point with independent-particle optics, 2 runs (12 atoms, 294 k-points): 28 s (1 k-point for the optics, 32 empty bands) and 9.1 min (46 empty bands) on 4 vCPUs (AMD EPYC).", "Together these used 45 vCPU-minutes."]}}